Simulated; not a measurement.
{"formula": "Ti10NiSb5", "space_group": "I422", "property": "orbital make-up of the electronic states", "method": {"name": "r²SCAN, with Löwdin's projections of the states", "program": "our DFT code", "known_error": "In our tests on 61 crystals, our DFT code and VASP agreed within 0.05 eV on a centre and 1 point on a share nine times in ten, but another choice of orbitals often changes a share by 10 to 60% of itself, and typically moves a centre by 0.1 eV, or by 0.3 for an early metal's d and 0.7 for a metal's p."}, "notes": ["Our DFT code projects the states on free atoms' orbitals, made orthogonal by Löwdin's method, and our own script averages over energy, so counts and shares are approximate.", "A shell's centre is the mean energy of the middle 80% of its filled states, over all its element's atoms, and its marks are the means around their 10% and 90% points. Its count includes its share of the bonds, so a formally empty shell has one too.", "Energies are from the Fermi level, and states are counted down to −12 eV, or −17 for Ti 3d, Sb 5s and Sb 5p. A shell may have gaps between its marks, so its centre is a mean and needn't be a level. Weight in a distant band can pull a mark far out, and the centre too.", "Densities of states are of both spins, and are converged to about 5%, except beside narrow peaks and in dips. Those at the Fermi level are averaged over about 0.1 eV, so beside a steep edge they take in its tail.", "The rest of the states lies in shells that aren't named, such as most elements' outer s, or in no orbital, as between the atoms. Most metals' empty p shells aren't projected on, so their neighbours' counts and shares take in part of that weight.", "These states are calculated without spin–orbit coupling, which would split Sb 5p."], "structure": {"cell": {"a": 10.461, "c": 5.193}, "sites": [["Ti", "4c", 0, 0.5, 0], ["Ti", "16k", 0.0755, 0.2193, 0.2415], ["Ni", "2a", 0, 0, 0], ["Sb", "2b", 0, 0, 0.5], ["Sb", "8j", 0.1635, 0.6635, 0.25]], "relaxed_in": "r²SCAN", "starting_structure": "a calculated one, made by putting other elements into a structure from the Materials Project or the Crystallography Open Database and relaxing it with the learned potential PET-OMat"}, "values": {"filled_shells": {"Ti 3d": {"electrons_per_atom": 3.0, "centre_eV": -1.45, "lower_mark_eV": -4.4, "upper_mark_eV": -0.3}, "Ni 3d": {"electrons_per_atom": 8.8, "centre_eV": -2.08, "lower_mark_eV": -3.1, "upper_mark_eV": -0.9}, "Sb 5s": {"electrons_per_atom": 1.5, "centre_eV": -10.52, "lower_mark_eV": -11.4, "upper_mark_eV": -8.1}, "Sb 5p": {"electrons_per_atom": 3.8, "centre_eV": -3.93, "lower_mark_eV": -5.7, "upper_mark_eV": -2.2}}, "states_at_the_fermi_level_per_eV_per_atom": 0.69, "mean_states_per_eV_per_atom_in_ranges_from_the_fermi_level": {"−1.5 to 0 eV": 1.02, "−0.3 to 0 eV": 0.84, "0 to 0.3 eV": 0.73, "0 to 1.5 eV": 0.91}, "shares_at_the_fermi_level_percent": {"Ti 3d": 84, "Ni 3d": 6, "Sb 5p": 3, "the rest": 7}, "states_at_the_fermi_level_per_eV_per_atom_of_its_element": {"Ti 3d": 0.92, "Ni 3d": 0.66, "Sb 5s": 0.007, "Sb 5p": 0.062}}, "ground_state": {"method": "r²SCAN", "program": "our DFT code", "energy_above_hull_meV_per_atom": 0, "magnetic_order": "none"}, "notes_on_the_results": {"notes": ["Within 1.5 eV of the Fermi level the density of states, per eV and atom and averaged over about 0.1 eV, is highest (1.53) at −0.80 eV. It stays above half of that from −1.03 to −0.12 eV. Within 1.5 eV of the Fermi level it is lowest (0.28) at the lower end of that range."]}, "run_times": {"this_property": ["Our DFT code, r²SCAN single point with density of states (16 atoms, 8×8×8 k-mesh, 14×14×14 k-mesh for the density of states): 2.0 min on 16 vCPUs (AMD EPYC)."]}}